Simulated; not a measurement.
{"formula": "LiHg", "space_group": "Pm-3m", "property": "optical response and colour of a metal", "method": {"name": "r²SCAN", "program": "dft", "known_error": "In our tests on 21 metals, its reflectance near 633 nm missed the measured one by 4 percentage points in the median, but by 19 to 28 in copper, TiN and AuAl₂, and in an earlier test by 38 in VN."}, "notes": ["The spectrum is that of independent particles, without local fields or spin–orbit coupling. The free electrons' damping isn't calculated, but taken as 0.1 eV. The transitions between bands are smeared by 0.1 eV, and their lifetimes, which would smooth peaks and dips, are left out.", "A reflectance is a flat surface's at normal incidence, and the colour is that of its mirror reflection in daylight. They and ε are means over polarisations. The film is free-standing and has that mean ε, and the sunlight is AM1.5G. The sphere is far smaller than the wavelength, and a value for a range is a mean over photon energy. The dip is the lowest clear local minimum from 390 to 750 nm, and its place is only rough.", "The lowest plasmon is taken as the first energy at which ε₁ rises through zero with an ε₂ under 2, or under 5 if that zero is sharp. The strongest peak of energy loss can lie far higher."], "values": {"unscreened_plasma_energy_of_free_electrons_eV": 8.39, "lowest_plasmon_eV": 5.92, "interband_onset_eV": null, "reflectance_percent": {"450 nm": 78, "550 nm": 73, "633 nm": 73, "650 nm": 73}, "permittivity_at_633_nm": {"ε1": -16, "ε2": 16}, "dip_in_reflectance": {"wavelength_nm": 650, "reflectance_percent": 73}, "interband_ε2": {"0.5 eV": 9.1, "0.75 eV": 12, "1 eV": 15, "1.25 eV": 14, "1.5 eV": 14, "2 eV": 15, "3 eV": 5.1, "5 eV": 1.1}, "plasmonic_quality_−ε1/ε2_at_633_nm": 0.99, "colour_CIELAB": {"L*": 89, "a*": 1, "b*": -3, "C*": 3}, "sunlight_absorbed_by_an_opaque_piece_percent": 19, "daylight_through_a_10_nm_film_percent": 24, "absorption_of_a_small_sphere_in_water_um2_per_um3": {"400 to 700 nm": 13, "700 to 1350 nm": 3.0}, "mean_interband_ε2_from_800_to_2500_nm": 13}, "structure": {"cell": {"a": 3.298}, "sites": [["Li", "1a", 0, 0, 0], ["Hg", "1b", 0.5, 0.5, 0.5]], "relaxed_in": "r²SCAN", "starting_structure": "a measured one from the Crystallography Open Database"}, "ground_state": {"method": "r²SCAN", "program": "dft", "energy_above_hull_meV_per_atom": 0, "magnetic_order": "none"}, "notes_on_the_results": {"notes": ["With the transitions between bands, the lowest plasmon lies at 5.92 eV, where the mean ε₁ rises through zero and ε₂, with the free electrons' part, is 1.4.", "Up to 8 eV, the mean ε₂ of the transitions between bands has local peaks of 15 at 1.9 eV and 2.6 at 6.9 eV. It is already over 1 at 0.3 eV, the lowest energy that is looked at, so no onset is given. A clear window, in which it stays under 1 just above the plasmon, is looked for only where the plasmon lies under 5 eV.", "Between 0.5 and 5 eV, a small sphere of it in water absorbs with its most prominent peak at 4.58 eV, where its cross-section for each volume is 342 μm² per μm³ and ε is −3.3 + 1.4i. The sphere's plasmon needs ε₁ near −3.5 and a small ε₂."]}, "run_times": {"this_property": ["r²SCAN single point with independent-particle optics (2 atoms, 13×13×13 k-mesh, 12 empty bands): 12 s on 4 vCPUs (AMD EPYC)."]}}